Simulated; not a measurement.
{"formula": "MnPd4Bi", "space_group": "C2/m", "property": "orbital make-up of the electronic states", "method": {"name": "r²SCAN, with Löwdin's projections of the states", "program": "our DFT code", "known_error": "In our tests on 61 crystals, our DFT code and VASP agreed within 0.05 eV on a centre and 1 point on a share nine times in ten, but another choice of orbitals often changes a share by 10 to 60% of itself, and typically moves a centre by 0.1 eV, or by 0.3 for an early metal's d and 0.7 for a metal's p."}, "notes": ["Our DFT code projects the states on free atoms' orbitals, made orthogonal by Löwdin's method, and our own script averages over energy, so counts and shares are approximate.", "A shell's centre is the mean energy of the middle 80% of its filled states, over all its element's atoms, and its marks are the means around their 10% and 90% points. Its count includes its share of the bonds, so a formally empty shell has one too.", "Energies are from the Fermi level, and states are counted down to −12 eV, or −17 for Bi 6s and Bi 6p. A shell may have gaps between its marks, so its centre is a mean and needn't be a level. Weight in a distant band can pull a mark far out, and the centre too.", "Densities of states are of both spins, and are converged to about 5%, except beside narrow peaks and in dips. Those at the Fermi level are averaged over about 0.1 eV, so beside a steep edge they take in its tail.", "The rest of the states lies in shells that aren't named, such as most elements' outer s, or in no orbital, as between the atoms. Most metals' empty p shells aren't projected on, so their neighbours' counts and shares take in part of that weight.", "These states are calculated without spin–orbit coupling, which would split Bi 6p.", "The remaining notes are on the crystal's structure and ground state.", "A non-collinear magnetic order, of which none was calculated, may be lower.", "r²SCAN can give a metal moments that are too large, or that the real one lacks, and can choose the wrong order."], "caution": "The crystal's structure or ground state is in some doubt; see the notes after the results.", "values": {"filled_shells": {"Mn 3d": {"electrons_per_atom": 5.4, "centre_eV": -3.45, "lower_mark_eV": -4.7, "upper_mark_eV": -1.7}, "Pd 4d": {"electrons_per_atom": 9.4, "centre_eV": -2.77, "lower_mark_eV": -4.6, "upper_mark_eV": -1.1}, "Bi 6s": {"electrons_per_atom": 1.7, "centre_eV": -11.59, "lower_mark_eV": -12.5, "upper_mark_eV": -3.3}, "Bi 6p": {"electrons_per_atom": 3.2, "centre_eV": -4.41, "lower_mark_eV": -6.2, "upper_mark_eV": -0.9}}, "states_at_the_fermi_level_per_eV_per_atom": 0.49, "mean_states_per_eV_per_atom_in_ranges_from_the_fermi_level": {"−1.5 to 0 eV": 0.99, "−0.3 to 0 eV": 0.41, "0 to 0.3 eV": 0.43, "0 to 1.5 eV": 0.41}, "shares_at_the_fermi_level_percent": {"Pd 4d": 48, "Bi 6p": 21, "Mn 3d": 8, "Bi 6s": 3, "the rest": 21}, "states_at_the_fermi_level_per_eV_per_atom_of_its_element": {"Mn 3d": 0.22, "Pd 4d": 0.35, "Bi 6s": 0.081, "Bi 6p": 0.6}}, "structure": {"cell": {"a": 4.843, "b": 8.755, "c": 4.831, "beta": 103.91}, "sites": [["Mn", "2a", 0, 0, 0], ["Pd", "4g", 0, 0.3324, 0], ["Pd", "4h", 0, 0.1619, 0.5], ["Bi", "2d", 0, 0.5, 0.5]], "relaxed_in": "r²SCAN", "starting_structure": "a calculated one from the Alexandria database"}, "ground_state": {"method": "r²SCAN", "program": "our DFT code", "energy_above_hull_meV_per_atom": 71, "magnetic_order": "antiferromagnetic"}, "notes_on_the_results": {"notes": ["Within 1.5 eV of the Fermi level the density of states, per eV and atom and averaged over about 0.1 eV, is highest (1.95) at −1.20 eV. Within 1.5 eV of the Fermi level it is lowest (0.33) at +1.00 eV.", "The remaining notes are on the crystal's structure and ground state.", "In its magnetic order, a distortion strains the crystal by up to 0.4%, which is averaged out in the structure that is given."]}, "run_times": {"this_property": ["Our DFT code, r²SCAN single point with density of states (12 atoms, 280 k-points, 1,680-point k-mesh for the density of states, spin-polarised): 11 min on 16 vCPUs (AMD EPYC)."]}}